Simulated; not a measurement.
{"series": "F adatoms on faces of Pt", "what_changes": "the face", "about": "These values are gathered from the members' own records, and the series may have further members that aren't given here. A pair of members is compared in the methods that have both. The methods disagree on it if two put it in opposite orders, each by more than any stated margin, and it's otherwise too close to tell if one is within that margin. Signs are counted likewise. A percentage is null where the mean size is within the margin. Agreement between methods doesn't show that they're right.", "quantities": [{"quantity": "barrier for hopping, in the easiest direction, in eV", "methods_and_checks": ["Plane-wave PAW in the DFT code. Sites and paths were searched on a learned potential that was corrected to each member's first method, and were converged in every semilocal one, while any hybrid's values are single points. A barrier for hopping is the highest saddle on the lowest route that was found from the adatom's lowest site to a copy of it, less that site's energy. On flat faces, mostly of metals, r²SCAN+rVV10's barriers have a median error of 26% against 87 measurements, which misses our mark of 20%."], "members": [{"member": "Pt(100)", "note": "Its own record lists a doubt.", "r²SCAN+rVV10": 0.269, "PBEsol": 0.203, "RPBE": 0.096}, {"member": "Pt(111)", "note": "Its own record lists a doubt.", "r²SCAN+rVV10": 0.17, "PBEsol": 0.195, "RPBE": 0.25}], "agreement": {"margin": 0.02, "all methods": {"on_each_member's_sign": {"agree": 2, "disagree": 0}, "on_each_pair's_order": {"agree": 0, "disagree": 1}}, "PBEsol against r²SCAN+rVV10": {"on_each_member's_sign": {"agree": 2, "disagree": 0}, "on_each_pair's_order": {"agree": 0, "disagree": 0, "too_close_to_tell": 1}, "mean_difference": -0.0205, "mean_absolute_difference_as_percent_of_the_mean_size": 20.7, "mean_absolute_difference_in_changes_between_members_as_percent_of_their_mean_size": 91.9}, "RPBE against r²SCAN+rVV10": {"on_each_member's_sign": {"agree": 2, "disagree": 0}, "on_each_pair's_order": {"agree": 0, "disagree": 1}, "mean_difference": -0.0465, "mean_absolute_difference_as_percent_of_the_mean_size": 57.6, "mean_absolute_difference_in_changes_between_members_as_percent_of_their_mean_size": 255.6}}}, {"quantity": "adsorption energy, in eV", "methods_and_checks": ["Plane-wave PAW in the DFT code. Sites and paths were searched on a learned potential that was corrected to each member's first method, and were converged in every semilocal one, while any hybrid's values are single points. An adsorption energy is from the clean slab and the free atom, and is negative where the atom binds. Against 26 measured adsorption energies of metal atoms, nearly all on metals, r²SCAN+rVV10's median error is 26% (0.53 eV; always guessing the measured median gives 15%), and it binds too strongly in 21. That misses our mark of 10%."], "members": [{"member": "Pt(100)", "note": "Its own record lists a doubt.", "r²SCAN+rVV10": -3.395, "PBEsol": -3.612, "RPBE": -2.984}, {"member": "Pt(111)", "note": "Its own record lists a doubt.", "r²SCAN+rVV10": -2.954, "PBEsol": -3.217, "RPBE": -2.707}], "agreement": {"margin": 0.02, "all methods": {"on_each_member's_sign": {"agree": 2, "disagree": 0}, "on_each_pair's_order": {"agree": 1, "disagree": 0}}, "PBEsol against r²SCAN+rVV10": {"on_each_member's_sign": {"agree": 2, "disagree": 0}, "on_each_pair's_order": {"agree": 1, "disagree": 0}, "mean_difference": -0.24, "mean_absolute_difference_as_percent_of_the_mean_size": 7.6, "mean_absolute_difference_in_changes_between_members_as_percent_of_their_mean_size": 10.4}, "RPBE against r²SCAN+rVV10": {"on_each_member's_sign": {"agree": 2, "disagree": 0}, "on_each_pair's_order": {"agree": 1, "disagree": 0}, "mean_difference": 0.329, "mean_absolute_difference_as_percent_of_the_mean_size": 10.4, "mean_absolute_difference_in_changes_between_members_as_percent_of_their_mean_size": 37.2}}}]}